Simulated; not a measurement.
{"property": "capture of carriers at a defect's level", "host": "rock-salt MgO", "formula": "MgO", "space_group": "Fm-3m", "defect": "S on a site of O", "symbol": "S_O", "level": "(+1/0)", "series": ["Capture at the levels of S_O in rock-salt MgO", "Capture at the (+1/0) level of S_O in rock-salt MgO, alone and with a neighbouring defect", "Capture at the (+1/0) level of defects on a site of O in rock-salt MgO", "Capture at the (+1/0) level of S on an anion's site, in several hosts"], "method": "Every value is calculated by DFT, and not measured, in our plane-wave PAW DFT code. Each is under its method's name: the screened hybrid HSE06; DD-r²SCAN, which is r²SCAN with a share of 1/ε∞ = 0.333 of unscreened exact exchange; the middle-range hybrid HISS; or plain r²SCAN, whose gap is too narrow. The cell has 160 sites, on r²SCAN's lattice, with one mean-value k-point and smooth cutoffs centred on 510 eV (HSE06 and HISS) and 540 eV (DD-r²SCAN and r²SCAN). Each charge's start came from a search of many sites, shapes and spins in r²SCAN and HSE06. HSE06 relaxed those starts. To find two states that a downhill path joins, one charge's structure is then given the other charge and relaxed. Each method relaxed both states at those spins, and followed each along the line through the minima, with closed shells kept unpolarised. Lower electronic states were searched for at both minima's structures, and not at the other points. The points take a looser SCF tolerance than the default, which moved a test's energy by under 0.2 meV. Where the carrier leaves its orbital on the defect, the difference of the two curves is extended as a straight line. Levels have Kumagai and Oba's correction (Phys. Rev. B 89, 195205), and count from that method's own band edges. The ions beyond the cell are added, as a second vibration that a point charge displaces, to the relaxation energies, Huang–Rhys factors, light, barriers and cross-sections. Cross-sections follow Alkauskas, Yan and Van de Walle (Phys. Rev. B 90, 075202), on each method's anharmonic curves. All take HSE06's electron–phonon coupling with the bands within 26 meV of the edge, uncorrected for the cell's charge, and a point charge's Sommerfeld factor at HSE06's harmonic mean mass. That analysis is by our own code. There is no spin–orbit coupling, dispersion term, vibrational entropy or narrowing of the gap by vibrations.", "lab_check": {"result": "This kind missed most of the marks that were set before it was compared with measurements. Only its levels passed. The figures are HSE06's, mostly for Si, Ge and GaN, and no gate oxide or silicon nitride was checked.", "levels": "Passed in HSE06 and DD-r²SCAN, and missed in the other two. 55 of 57 were found, and missed by 0.13 eV on average (10% of the gap), and by up to 0.67. DD-r²SCAN's missed by 0.13, HISS's by 0.18 and r²SCAN's by 0.28. Differences within a host missed by 0.14 eV, which is 90% of their mean size, though those over 0.2 eV had the right sign in 93% of pairs. The only three in oxides (Ga₂O₃ and ZnO) were all about 0.4 eV too shallow (34 to 71% of their depth). HSE06's gaps of GaN and AlN are 8% too narrow, and the other hybrids' 5 to 16% too wide. Oxides' gaps may be further off.", "relaxation_energies": "Missed. 20 were too large by 0.17 eV on average (53% of the measured mean), as an offset and not a factor, and the other hybrids' were larger still. In GaN about 0.07 eV of that comes from how the measured ones are defined. Changes within a host were good to 28%, and those over 0.1 eV had the right sign in 96% of pairs. Ten phonon energies were 37% too low, largely as they leave out the ions beyond the cell.", "light": "Missed. All 16 energies were too low, by 0.45 eV on average (17%; DD-r²SCAN's missed by 12% and HISS's by 11%) and by up to 1.3 in ZnO, though changes over 0.2 eV within a host all had the right sign. Ten widths in GaN were within 11% on average, but their order was unreliable.", "cross_sections": "Missed badly. 30 of 44 got a value. The 16 that release under three times their relaxation energy were off by a median factor of 10, and by up to 10⁵. The other 14 were off by a median factor of about 6,000, and by up to 10¹⁰ or more, nearly all too low, as were all 7 at attractive centres.", "barriers": "Missed. The cross-sections' own had a value for only 11, which missed by 0.02 eV on average, or as much as their size. Of the 16 classical barriers on the curves, 8 were under 0.1 eV, and the rest were 0.12 to 2.3 eV. So a high barrier or a small cross-section here doesn't show that the real capture is slow."}, "known_error": "A random sample, of 69 levels of 25 defects, was repeated in HSE06 in a cell about twice as large, at one k-point. In gaps over 2 eV the levels moved by 0.3% of the gap on average, the relaxation energies by 1.5% of their mean and the barriers by 5% of theirs. In narrower gaps those were 1.3%, 7% and 27%, the last mostly in a few cases. Cross-sections typically moved under twofold, but at worst by over 10⁵ (in Ge). By the later, fuller set of those repeats, about one in nine distances between the minima, and one in seven Huang–Rhys factors, moved by 10% or more. Searching 26 crossings in all coordinates changed their barriers by about 20% of their mean, and lowered 5 by over 0.1 eV. In a small cell, VASP's HSE06 repeated 172 sums of the two relaxation energies to 0.3% of their mean in the wider gaps, and to 0.5% in the narrower. In one more it ended in another electronic state, and was 55% higher. A barrier that rests on an extended curve is rough. Searching 47 defects again, with three times the random moves, found a state that was over 0.1 eV lower at 5 of their 154 stable charges (3%), all in oxides.", "definitions": "Q is the mass-weighted distance along the straight line from the higher charge's minimum (x = 0) to the lower's (x = 1). A charge's relaxation energy is its energy at the other's structure above its own minimum. Its phonon energy is from the cell's curvature along Q about that minimum, and its Huang–Rhys factor counts the phonons in its relaxation. A barrier on the curves is the least classical energy at which the two states meet, with the carrier at its band's edge. Tunnelling or a crossing off the line can make a real activation energy far lower, and a repulsive centre's field adds to it. Marcus's is (released − λ)²/4λ, for the mean relaxation energy λ, where the two are within twofold. A capture is inverted if it releases more than the final charge's relaxation energy. Light's energies are vertical ones, between the level and that band's edge. They're given where they lie in the gap and both charges keep the carrier on the defect, and don't show that it glows. A width is at half height, for a Gaussian. It takes one vibration along the line for all those in the cell, and so is narrower than they would give wherever soft and stiff ones both take part. A cross-section is for direct capture by many phonons alone, into one final structure, and is the coefficient over √(3kT/m), with the density-of-states mass. It leaves out capture through excited or hydrogen-like states, other vibrations, Auger capture and light, so a real one can be far larger. The carrier is taken to be in its band, though many oxides trap holes by themselves. A host's atom between the sites, with an empty site beside it, has sometimes just swung aside by about 1 Å, with its bonds whole. A small v is a vacancy.", "notes_with_values_in_HSE06_unless_they_name_another_method": ["Some of these results are doubtful; see the notes after them."], "band_gap_eV": {"HSE06": 6.54, "DD-r²SCAN": 8.62, "HISS": 7.81, "r²SCAN": 5.69}, "level_above_valence_band_eV": {"HSE06": 0.6, "DD-r²SCAN": 1.49, "HISS": 1.0, "r²SCAN": 0.11}, "distance_between_the_minima_u½Å": {"HSE06": 1.21, "DD-r²SCAN": 1.32, "HISS": 1.32, "r²SCAN": 0.95}, "longest_move_of_an_atom_Å": {"HSE06": 0.12, "DD-r²SCAN": 0.13, "HISS": 0.13, "r²SCAN": 0.06}, "part_of_each_relaxation_energy_from_ions_beyond_the_cell_eV": 0.42, "states": [{"charge": 1, "net_spin_μB": 1, "structure_in_HSE06": "One S lies on a 6-fold site of O, with 6 Mg at 2.31 to 2.33 Å and 2 O at 2.92 Å.", "relaxation_is_a_rough_one_from_an_extended_curve_in": "r²SCAN", "relaxation_energy_eV": {"HSE06": 0.84, "DD-r²SCAN": 1.02, "HISS": 1.03, "r²SCAN": 0.66}, "phonon_energy_meV": {"HSE06": 51, "DD-r²SCAN": 54, "HISS": 55, "r²SCAN": 47}, "Huang_Rhys_factor": {"HSE06": 13.0, "DD-r²SCAN": 16.0, "HISS": 16.0, "r²SCAN": 9.8}}, {"charge": 0, "net_spin_μB": 0, "structure_in_HSE06": "One S lies on a 6-fold site of O, with 6 Mg at 2.28 Å.", "relaxation_energy_eV": {"HSE06": 1.0, "DD-r²SCAN": 1.15, "HISS": 1.16, "r²SCAN": 0.78}, "phonon_energy_meV": {"HSE06": 58, "DD-r²SCAN": 60, "HISS": 60, "r²SCAN": 58}, "Huang_Rhys_factor": {"HSE06": 15.0, "DD-r²SCAN": 17.0, "HISS": 17.0, "r²SCAN": 11.0}}], "electron_capture": {"reaction": "S_O(+1) + e⁻ → S_O(0)", "centre": "attractive", "energy_released_eV": {"HSE06": 5.94, "DD-r²SCAN": 7.13, "HISS": 6.81, "r²SCAN": 5.58}, "barrier_on_the_curves_eV": {"HSE06": "over 2.5", "DD-r²SCAN": "over 2.5", "HISS": "over 2.5", "r²SCAN": "over 2.5"}, "Marcus's_barrier_eV": {"HSE06": "over 2.5", "DD-r²SCAN": "over 2.5", "HISS": "over 2.5", "r²SCAN": "over 2.5"}, "emitted_light_eV": {"HSE06": 4.94, "DD-r²SCAN": 5.99, "HISS": 5.65, "r²SCAN": 4.8}, "its_width_at_0_K_eV": {"HSE06": 0.64, "DD-r²SCAN": 0.68, "HISS": 0.68, "r²SCAN": 0.59}, "absorbed_light_that_frees_the_carrier_eV": {"DD-r²SCAN": 8.16}, "doubts_on_the_cross_section": "In HSE06 the capture releases over three times its relaxation energy, where one vibration gives far too little, and other routes usually take over. The coupling along the line is very weak, as it is where symmetry forbids it, so other vibrations, or a band just past the edge, may carry the capture. An attractive centre often captures much faster through its hydrogen-like states.", "direct_multiphonon_cross_section_at_300_K_cm²": {"HSE06": "under 1e-24", "DD-r²SCAN": "under 1e-24", "HISS": "under 1e-24", "r²SCAN": "under 1e-24"}, "in_HSE06": {"coupling_eV_per_u½Å": 0.0, "coupling_taken_at": "S_O(+1)", "Sommerfeld_factor_at_300_K": 9.9}}, "hole_capture": {"reaction": "S_O(0) + h⁺ → S_O(+1)", "centre": "neutral", "energy_released_eV": {"HSE06": 0.6, "DD-r²SCAN": 1.49, "HISS": 1.0, "r²SCAN": 0.11}, "barrier_rests_on_an_extended_curve_in": "HSE06, DD-r²SCAN, HISS and r²SCAN", "barrier_on_the_curves_eV": {"HSE06": 0.02, "DD-r²SCAN": 0.06, "HISS": 0.0}, "Marcus's_barrier_eV": {"HSE06": 0.03, "DD-r²SCAN": 0.04, "HISS": 0.0, "r²SCAN": 0.13}, "emitted_light_eV": {"DD-r²SCAN": 0.47}, "absorbed_light_that_frees_the_carrier_eV": {"HSE06": 1.6, "DD-r²SCAN": 2.63, "HISS": 2.16, "r²SCAN": 0.89}, "direct_multiphonon_cross_section_at_300_K_cm²": {"HSE06": 7.9e-15, "DD-r²SCAN": 5.5e-15, "HISS": 1.6e-14, "r²SCAN": 2e-16}, "its_range_among_the_hybrids_in_decades": 0.5, "in_HSE06": {"coupling_eV_per_u½Å": 0.061, "coupling_taken_at": "S_O(+1)", "Sommerfeld_factor_at_300_K": 1.0, "coefficient_at_300_K_cm³_per_s": 6.1e-08, "cross_section_cm²": {"150 K": 1.1e-14, "450 K": 6.2e-15}, "its_activation_energy_near_300_K_eV": -0.01}}, "agreement_between_methods": {"the_level_lies": {"in the gap's lower half": "HSE06, DD-r²SCAN, HISS and r²SCAN"}, "the_lower_barrier_on_the_curves_is": {"the hole's": "HSE06, DD-r²SCAN, HISS and r²SCAN"}, "the_electron's_capture_is": {"inverted": "HSE06, DD-r²SCAN, HISS and r²SCAN"}, "the_hole's_capture_is": {"not inverted": "HSE06, HISS and r²SCAN", "inverted": "DD-r²SCAN"}, "range_of_λ_among_the_hybrids_as_percent_of_its_mean": 17}, "atoms_in_HSE06": {"orbital_that_takes_the_carrier": "By Löwdin's projections at x = 0.5 and one k-point, which can make like atoms differ, it has 47% on S1 (mostly p), 12% on O1 (mostly p) and 12% on O2 (mostly p), and 5% on the half of the atoms that is furthest from the defect.", "bonds_and_near_distances_that_change_most_Å_from_+1_to_0": ["O1–Mg9 2.178 → 2.079", "Mg10–O2 2.178 → 2.080", "Mg8–O2 2.176 → 2.079", "Mg7–O1 2.176 → 2.079", "Mg4–O5 2.096 → 2.150", "Mg3–O6 2.096 → 2.150"], "columns": "atom | place at x = 0, in Å from the defect's middle | move to x = 1, in Å | moments at x = 0 and 1, in μB | Bader charges likewise", "nearest_atoms": ["S1 | 0.00 0.00 0.00 | 0.00 0.00 0.00 | 0.45 0.00 | -1.20 -1.67", "Mg1 | 0.00 0.00 -2.31 | 0.01 0.00 0.03 | 0.01 0.00 | 1.73 1.72", "Mg2 | 0.00 0.00 2.31 | -0.01 0.00 -0.03 | 0.01 0.00 | 1.73 1.72", "Mg3 | 2.33 0.06 0.01 | -0.04 -0.06 -0.01 | 0.02 0.00 | 1.72 1.72", "Mg4 | -2.33 -0.06 -0.01 | 0.05 0.06 0.01 | 0.02 0.00 | 1.72 1.72", "Mg5 | -0.06 -2.33 0.01 | 0.06 0.05 -0.01 | 0.02 0.00 | 1.72 1.72", "Mg6 | 0.06 2.33 -0.01 | -0.06 -0.05 0.01 | 0.02 0.00 | 1.72 1.72", "O1 | 2.06 -2.06 0.00 | 0.08 -0.08 0.00 | 0.13 0.00 | -1.64 -1.74", "O2 | -2.06 2.06 0.00 | -0.09 0.08 0.00 | 0.13 0.00 | -1.64 -1.74", "O3 | 2.12 0.01 -2.12 | 0.02 -0.01 -0.02 | 0.02 0.00 | -1.72 -1.74", "O4 | -2.13 -0.01 2.12 | -0.02 0.01 0.02 | 0.02 0.00 | -1.72 -1.74", "O5 | -2.15 -2.15 0.00 | 0.00 0.00 0.00 | 0.00 0.00 | -1.73 -1.74", "O6 | 2.15 2.15 0.00 | 0.00 0.00 0.00 | 0.00 0.00 | -1.73 -1.74", "Mg7 | 4.24 -2.11 0.01 | -0.01 -0.02 0.00 | 0.00 0.00 | 1.74 1.74", "Mg8 | -4.24 2.11 -0.01 | 0.01 0.02 0.00 | 0.00 0.00 | 1.74 1.74", "Mg9 | 2.11 -4.24 0.00 | 0.02 0.01 0.00 | 0.00 0.00 | 1.74 1.74", "Mg10 | -2.11 4.24 0.00 | -0.02 -0.01 0.00 | 0.00 0.00 | 1.74 1.74"]}, "curves_in_HSE06": {"columns": "x | Q in u½Å | the cell's energy in eV above its own minimum, of S_O(+1) | of S_O(0). Brackets mark a point that the curve leaves out, as one charge's electrons are changing their state there or before it, and a dash one that wasn't obtained.", "points": ["-2.33 | -2.82 | 2.600 | 6.151", "-1.71 | -2.07 | 1.401 | 4.135", "-1.13 | -1.37 | 0.603 | 2.573", "-0.56 | -0.67 | 0.145 | 1.392", "0.00 | 0.00 | 0.000 | 0.582", "0.25 | 0.30 | 0.029 | 0.329", "0.50 | 0.61 | 0.113 | 0.147", "0.75 | 0.91 | 0.248 | 0.037", "1.00 | 1.21 | (0.420) | 0.000", "1.49 | 1.80 | (0.753) | 0.143", "1.99 | 2.41 | – | 0.605", "2.51 | 3.03 | – | 1.406", "3.03 | 3.67 | – | 2.608"]}, "repeats": {"HSE06_in_78_sites_at_one_k_point": {"level_above_valence_band_eV": 0.61, "distance_u½Å": 1.11, "relaxation_energies_eV": [0.87, 1.02], "barriers_eV": {"electron": "over 2.5", "hole": 0.02}, "sum_of_that_cell's_own_two_relaxation_energies_at_those_structures_eV": {"HSE06 in our DFT code": 0.824, "HSE06 in VASP 6.6.1, at 600 eV": 0.817}}}, "host_crystal": {"primitive_cell_Å": ["2.1019 -2.1019 0.0000", "-2.1019 0.0000 -2.1019", "2.1019 2.1019 0.0000"], "supercell_matrix": [[1, 4, 5], [-1, -2, 3], [3, -2, -1]], "nearest_image_Å": 12.6, "means_over_directions_in_r²SCAN": {"optical_permittivity": 3.01, "static_permittivity": 9.8, "mean_longitudinal_optical_phonon_meV": 89}, "masses_of_one_band_and_valley_in_HSE06": {"electron": {"density_of_states": 0.36, "harmonic_mean": 0.36}, "hole": {"density_of_states": 2.3, "harmonic_mean": 0.86}}}, "notes_on_the_results": {"notes_with_values_in_HSE06_unless_they_name_another_method": ["In HSE06 and HISS the carrier changes its orbital on the defect between the minima. The curves keep to one orbital, so barriers beyond that change are less sure."]}, "run_times": ["HSE06 relaxation and search for lower electronic states in our DFT code, 3 runs (160 atoms): 17 to 30 s each on one H200.", "HSE06 in our DFT code: both charges' relaxations, the points of both curves, and the searches for lower electronic states, 2 runs (78 to 160 atoms): 75 to 169 s each on one H200.", "HSE06 relaxation of the perfect supercell, and band edges in the primitive cell, in our DFT code (160 atoms): 14 s on one H200.", "HSE06 electron–phonon couplings with the band edges in our DFT code (160 atoms): 102 s on one H200.", "DD-r²SCAN in our DFT code: both charges' relaxations, the points of both curves, and the searches for lower electronic states (160 atoms): 277 s on one H200.", "DD-r²SCAN relaxation of the perfect supercell, and band edges in the primitive cell, in our DFT code (160 atoms): 20 s on one H200.", "HISS in our DFT code: both charges' relaxations, the points of both curves, and the searches for lower electronic states (160 atoms): 271 s on one H200.", "HISS relaxation of the perfect supercell, and band edges in the primitive cell, in our DFT code (160 atoms): 35 s on one H200.", "r²SCAN in our DFT code: both charges' relaxations, the points of both curves, and the searches for lower electronic states (160 atoms): 480 s on 32 vCPUs (Intel Xeon).", "r²SCAN relaxation of the perfect supercell, and band edges in the primitive cell, in our DFT code (160 atoms): 13 s on 32 vCPUs (AMD EPYC).", "HSE06 relaxation of the perfect supercell, and band edges in the primitive cell, in our DFT code (78 atoms): 12 s on one H100."]}